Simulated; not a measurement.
{"series": "A molecule parts over two of the surface's atoms (the etchant: HBr; the proton's relay: none; the earlier steps: 2 × HBr on one anion; the atoms to which its halves are drawn: a cation and NH₂)", "what_changes": "the surface and its site", "about": "These values are gathered from the members' own records, and the series may have further members that aren't given here. A pair of members is compared in the methods that have both. The methods disagree on it if two put it in opposite orders, each by more than any stated margin, and it's otherwise too close to tell if one is within that margin. Signs are counted likewise. A percentage is null where the mean size is within the margin. Agreement between methods doesn't show that they're right.", "quantities": [{"quantity": "the largest rise on the whole way from the reactants to the products, any desorption included, in eV", "methods_and_checks": ["Plane-wave PAW DFT on slabs in the DFT code, with no zero-point terms. A learned potential proposed the structures, r²SCAN+rVV10 converged them, and any other method is a single point on those. This sort of step hasn't been checked against measurements. Where 17 saddles from the same search were set against experiments, mostly for small molecules on silicon and metals, r²SCAN+rVV10's energy from the gas was off by 0.38 eV on average (70% of their mean size), and too low in 16. In a related check of 14 measured bonds of H, O, Cl and I atoms to metals, r²SCAN+rVV10 overbound by a mean 12% (28% in the four with a halogen), where RPBE erred by 5%. RPBE has no dispersion term, so can put a state that dispersion binds, as it does a large adsorbed molecule, far too high. The methods' agreement is therefore also counted without it."], "members": [{"member": "bare TiN(100); Ti and NH₂", "note": "Its own record lists a doubt. Once what leaves is taken away, Br107 moves by 1.2 Å and bonds to Ti79 and Ti80. No path with both motions was calculated, and one may rise higher.", "r²SCAN+rVV10": 1.07, "rev-vdW-DF2": 0.92, "RPBE": 0.49}, {"member": "bare ZrN(100); Zr and NH₂", "note": "No path was found."}, {"member": "bare cubic TaN(100), distorted; Ta and NH₂", "note": "No saddle was found. Its own record lists a doubt. Its path starts with one bond already parted, for which no saddle was located.", "r²SCAN+rVV10": 2.0, "rev-vdW-DF2": 1.84, "RPBE": 1.19}, {"member": "bare β-Mo₂N(001); Mo and NH₂", "note": "No path was found."}], "agreement": {"margin": 0.03, "all methods but RPBE": {"on_each_member's_sign": {"agree": 2, "disagree": 0}, "on_each_pair's_order": {"agree": 1, "disagree": 0}}, "all methods": {"on_each_member's_sign": {"agree": 2, "disagree": 0}, "on_each_pair's_order": {"agree": 1, "disagree": 0}}, "rev-vdW-DF2 against r²SCAN+rVV10": {"on_each_member's_sign": {"agree": 2, "disagree": 0}, "on_each_pair's_order": {"agree": 1, "disagree": 0}, "mean_difference": -0.155, "mean_absolute_difference_as_percent_of_the_mean_size": 10.1, "mean_absolute_difference_in_changes_between_members_as_percent_of_their_mean_size": 1.1}, "RPBE against r²SCAN+rVV10": {"on_each_member's_sign": {"agree": 2, "disagree": 0}, "on_each_pair's_order": {"agree": 1, "disagree": 0}, "mean_difference": -0.695, "mean_absolute_difference_as_percent_of_the_mean_size": 45.3, "mean_absolute_difference_in_changes_between_members_as_percent_of_their_mean_size": 24.7}}}, {"quantity": "the reaction energy, in eV", "methods_and_checks": ["Plane-wave PAW DFT on slabs in the DFT code, with no zero-point terms. A learned potential proposed the structures, r²SCAN+rVV10 converged them, and any other method is a single point on those. This sort of step hasn't been checked against measurements. Where 17 saddles from the same search were set against experiments, mostly for small molecules on silicon and metals, r²SCAN+rVV10's energy from the gas was off by 0.38 eV on average (70% of their mean size), and too low in 16. In a related check of 14 measured bonds of H, O, Cl and I atoms to metals, r²SCAN+rVV10 overbound by a mean 12% (28% in the four with a halogen), where RPBE erred by 5%. RPBE has no dispersion term, so can put a state that dispersion binds, as it does a large adsorbed molecule, far too high. The methods' agreement is therefore also counted without it."], "members": [{"member": "bare TiN(100); Ti and NH₂", "note": "Its own record lists a doubt. It's to the lowest product found. The path's own is -1.35 eV in r²SCAN+rVV10. The lowest product also has Ti87–Br107 formed, and Ti83–Br107 parted, which its energy includes.", "r²SCAN+rVV10": -1.39, "rev-vdW-DF2": -1.33, "RPBE": -1.3}, {"member": "bare ZrN(100); Zr and NH₂", "note": "Its own record lists a doubt. It's to the lowest product found. The first search's product gives -1.47 eV in r²SCAN+rVV10, from a higher form of the surface. The lowest product also has Zr82–Br105 and Zr89–Br107 formed, and Zr79–Br107 and Zr83–Br105 parted, compared with the higher form of the surface. This value counts from a form of the surface 0.31 eV below the prepared one in r²SCAN+rVV10. ", "r²SCAN+rVV10": -1.25, "rev-vdW-DF2": -1.16, "RPBE": -1.29}, {"member": "bare cubic TaN(100), distorted; Ta and NH₂", "note": "Its own record lists a doubt. It's to the lowest product found. The path's own is -0.55 eV in r²SCAN+rVV10. The lowest product also has Ta66–Br99 formed, and Ta70–Br99 parted, which its energy includes.", "r²SCAN+rVV10": -0.7, "rev-vdW-DF2": -0.72, "RPBE": -0.77}, {"member": "bare β-Mo₂N(001); Mo and NH₂", "note": "Its own record lists a doubt.", "r²SCAN+rVV10": -0.93, "rev-vdW-DF2": -0.82, "RPBE": -0.83}], "agreement": {"margin": 0.03, "all methods but RPBE": {"on_each_member's_sign": {"agree": 4, "disagree": 0}, "on_each_pair's_order": {"agree": 6, "disagree": 0}}, "all methods": {"on_each_member's_sign": {"agree": 4, "disagree": 0}, "on_each_pair's_order": {"agree": 5, "disagree": 0, "too_close_to_tell": 1}}, "rev-vdW-DF2 against r²SCAN+rVV10": {"on_each_member's_sign": {"agree": 4, "disagree": 0}, "on_each_pair's_order": {"agree": 6, "disagree": 0}, "mean_difference": 0.06, "mean_absolute_difference_as_percent_of_the_mean_size": 6.6, "mean_absolute_difference_in_changes_between_members_as_percent_of_their_mean_size": 17.6}, "RPBE against r²SCAN+rVV10": {"on_each_member's_sign": {"agree": 4, "disagree": 0}, "on_each_pair's_order": {"agree": 5, "disagree": 0, "too_close_to_tell": 1}, "mean_difference": 0.02, "mean_absolute_difference_as_percent_of_the_mean_size": 7.0, "mean_absolute_difference_in_changes_between_members_as_percent_of_their_mean_size": 26.8}}}]}